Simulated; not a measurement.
{"material": "amorphous Ge₅₀As₁₄Te₂₆Se₁₀", "family": "selector and phase-change alloys", "design": {"base": "Ge", "second": "Te", "second_percent": 26, "third": "As", "third_percent": 14, "fourth": "Se", "fourth_percent": 10}, "nominal_atomic_percent": {"As": 14.0, "Ge": 50.0, "Se": 10.0, "Te": 26.0}, "method": "One cell of this glass, which learned potentials quenched from the melt and DFT then relaxed. One cell's values scatter about the glass's. The melts were cooled under a load, which was chosen to bring six trial glasses near their measured densities. So fast a quench leaves more disorder than a real glass has, and the composition may really crystallise or unmix. VASP then calculated the cells in r²SCAN+rVV10 at one k-point, without spin. A cell counts as relaxed if no force is over 0.15 eV/Å. A learned potential proposes how the ions follow a strain or a field, and directions in which it slides are pinned. That can leave one cell's modulus a fifth too high. The moduli are Voigt's averages, an upper bound. Neighbours are counted within 0.4 Å of the sum of their covalent radii but not across four-membered rings, and their means are over the atoms. The mean bond length averages each kind of bond's median. The formation energy is from the elements' crystals and molecules, whose runs had their own cutoff and k-meshes, with no correction. The electrons' responses are plain r²SCAN's. The spectrum is of independent electrons on a finer mesh, with the empty bands raised by HSE06's shift. Tauc's line is fitted where α is 100,000 to 400,000 per cm. The index is at 1550 nm, from that spectrum alone. The index leaves out the defects' absorption, below the Tauc gap or under 0.25 eV in r²SCAN. A nearly gapless cell's index can be a fifth from the others'.", "check_against_measurements": {"summary": "Against measurements on chalcogenide films and glasses, this method's mean error, and its root-mean-square error in a change, were: density 3% low and 4% (32 cases, and 1 with no value); Young's modulus 14% low and 20% (32 cases); index 7% high and 11% (18 cases); dielectric constant κ 4% high and 24% (8 cases, and 2 with no value); Tauc gap 22% low and 29% (27 cases). Over amorphous materials of all sorts, they were 1% high and 2% for 50 bond lengths, and 1% high and 13% for 53 coordination numbers. Between like materials the Tauc gap did no better than predicting no change. There were too few cases to judge dielectric constant κ. No formation energy or thermal conductivity was compared.", "properties": {"density": {"bar": "met", "least_change_taken_as_resolved": "10%"}, "Young's modulus": {"bar": "missed, with an error in a change of 20%, against a bar of 13% and 44% for predicting no change", "least_change_taken_as_resolved": "22%"}, "refractive index": {"bar": "missed, with an error in a change of 11%, against a bar of 3.5% and 22% for predicting no change", "least_change_taken_as_resolved": "13%"}, "mean bond length": {"bar": "missed, with an error in a change of 2.7% among films, against a bar of 2% and 22% for predicting no change", "least_change_taken_as_resolved": "4%"}, "mean coordination number": {"bar": "missed, with an error in a change of 13% (15% among films), against a bar of 10% and 69% for predicting no change", "least_change_taken_as_resolved": "17%"}}, "failed": {"Tauc gap, between like materials": "an error in a change of 29%, against a bar of 9% and 24% for predicting no change"}}, "atoms_in_the_cell": {"As": 14, "Ge": 50, "Se": 10, "Te": 26}, "density_g_per_cm3": 5.187, "youngs_modulus_gpa": 33.974, "mean_coordination": 3.18, "mean_bond_length_angstrom": 2.55, "formation_energy_ev_per_atom": 0.054, "bulk_modulus_gpa": 28.106, "shear_modulus_gpa": 13.082, "failures": [], "structure_from_the_learned_potential": {"cubic_cell_side_angstrom": 14.186, "positions_angstrom": {"As": [[10.0, 6.176, 11.22], [11.514, 2.583, 11.135], [12.421, 13.713, 7.454], [9.15, 6.752, 0.107], [6.206, 4.457, 12.053], [6.592, 0.047, 9.488], [3.27, 8.09, 4.102], [11.334, 7.866, 0.344], [14.002, 6.658, 3.942], [6.257, 6.247, 2.459], [7.998, 0.522, 11.475], [4.054, 0.472, 12.907], [4.145, 10.512, 12.943], [10.128, 0.26, 1.353]], "Ge": [[5.001, 9.712, 0.94], [12.762, 5.83, 13.919], [5.438, 4.711, 6.134], [0.533, 12.24, 0.659], [7.555, 6.199, 8.702], [1.882, 9.078, 13.564], [9.143, 2.334, 10.208], [2.829, 0.178, 3.686], [7.419, 10.253, 1.52], [11.365, 9.791, 12.912], [3.681, 10.61, 2.955], [8.989, 2.45, 1.414], [4.533, 12.402, 7.008], [11.897, 8.603, 2.815], [8.733, 9.507, 7.043], [11.106, 4.528, 12.593], [2.801, 5.809, 1.242], [5.704, 3.723, 2.011], [10.713, 12.44, 8.902], [11.749, 1.924, 7.442], [8.196, 7.855, 2.088], [4.778, 7.26, 0.754], [11.17, 6.586, 6.975], [12.901, 12.132, 4.089], [11.084, 13.655, 13.368], [1.448, 0.045, 9.807], [4.898, 13.37, 10.997], [2.174, 1.434, 11.744], [4.917, 4.224, 9.986], [11.94, 10.24, 8.867], [12.805, 0.785, 12.247], [10.082, 4.48, 0.658], [11.209, 9.086, 6.76], [8.184, 4.664, 10.572], [6.206, 3.004, 4.327], [12.564, 3.515, 9.143], [12.789, 9.256, 10.997], [12.341, 11.693, 14.177], [2.142, 5.981, 3.597], [2.962, 12.593, 13.93], [1.067, 5.201, 7.024], [11.516, 5.775, 9.288], [0.856, 3.528, 8.836], [5.409, 6.952, 4.792], [13.377, 10.05, 5.534], [1.067, 8.311, 5.328], [7.994, 13.735, 4.103], [6.617, 9.008, 5.753], [9.836, 12.944, 11.306], [13.083, 5.294, 5.809]], "Se": [[0.65, 10.237, 11.767], [4.051, 12.985, 1.876], [6.148, 11.741, 12.134], [9.843, 7.72, 3.822], [6.88, 2.478, 0.361], [13.476, 13.463, 10.51], [9.236, 10.731, 12.25], [11.266, 13.358, 5.374], [0.449, 1.826, 13.359], [1.485, 7.449, 7.554]], "Te": [[0.011, 13.962, 2.58], [12.548, 2.831, 5.108], [8.389, 8.543, 9.447], [3.403, 3.354, 0.779], [0.994, 9.958, 1.875], [6.556, 10.986, 4.003], [2.849, 4.043, 5.322], [4.894, 6.5, 8.669], [8.666, 5.731, 6.385], [8.45, 12.059, 7.607], [5.536, 0.536, 4.859], [0.061, 10.932, 7.861], [13.585, 6.834, 10.481], [7.729, 13.409, 1.365], [2.435, 3.977, 10.97], [9.156, 1.961, 7.627], [12.356, 4.482, 1.916], [3.05, 12.157, 9.519], [1.104, 6.445, 13.516], [5.518, 6.986, 12.423], [11.082, 11.244, 2.329], [8.797, 2.563, 4.022], [4.783, 9.725, 7.456], [2.43, 12.21, 5.299], [1.469, 1.327, 7.573], [5.577, 2.286, 8.404]]}}, "structure_relaxed_by_dft": {"cubic_cell_side_angstrom": 14.117, "positions_angstrom": {"As": [[9.992, 6.018, 11.345], [11.421, 2.503, 11.005], [12.25, 13.706, 7.487], [9.513, 6.608, 0.317], [6.084, 4.379, 12.049], [6.582, 14.09, 9.341], [3.193, 7.877, 3.895], [11.524, 7.949, 0.51], [13.72, 6.754, 3.881], [6.338, 6.175, 2.536], [7.833, 0.503, 11.432], [4.119, 0.455, 12.696], [4.066, 10.467, 12.958], [10.069, 0.306, 1.431]], "Ge": [[4.99, 9.661, 1.011], [13.13, 5.871, 13.808], [5.06, 4.527, 6.002], [0.565, 12.311, 0.659], [7.526, 6.144, 8.797], [1.775, 9.208, 13.521], [9.044, 2.25, 10.164], [2.941, 0.31, 3.673], [7.507, 10.116, 1.389], [11.225, 9.819, 13.051], [3.599, 10.547, 2.98], [9.262, 2.622, 1.611], [4.387, 12.383, 7.103], [11.798, 8.813, 2.948], [8.578, 9.369, 7.135], [11.489, 4.453, 12.507], [2.88, 5.674, 1.103], [5.822, 3.696, 1.937], [10.588, 12.408, 8.941], [11.494, 1.954, 7.324], [8.294, 7.758, 2.123], [4.84, 7.187, 0.898], [11.077, 6.579, 7.035], [12.978, 12.27, 4.128], [10.981, 13.655, 13.327], [1.427, 14.072, 9.646], [4.922, 13.155, 10.855], [2.165, 1.349, 11.564], [4.765, 4.137, 9.958], [11.779, 10.188, 8.864], [12.719, 0.737, 12.114], [10.662, 4.379, 0.715], [11.066, 9.063, 6.706], [8.14, 4.554, 10.657], [6.158, 2.912, 4.243], [12.407, 3.499, 9.015], [12.525, 9.259, 11.048], [12.288, 11.744, 0.047], [1.858, 5.928, 3.33], [2.993, 12.607, 13.868], [0.885, 5.051, 6.891], [11.382, 5.737, 9.315], [0.734, 3.322, 8.665], [5.267, 6.826, 4.755], [13.304, 10.012, 5.49], [1.096, 8.281, 5.309], [8.004, 13.327, 4.019], [6.499, 8.919, 5.74], [9.668, 12.885, 11.311], [12.852, 5.285, 5.69]], "Se": [[0.57, 10.166, 11.641], [4.09, 12.925, 1.892], [6.151, 11.536, 11.998], [9.794, 7.925, 3.985], [7.398, 3.111, 0.23], [13.437, 13.286, 10.468], [9.116, 10.675, 12.257], [11.132, 13.285, 5.399], [0.494, 1.609, 13.26], [1.51, 7.238, 7.465]], "Te": [[0.113, 0.034, 2.457], [12.334, 2.799, 4.956], [8.135, 8.544, 9.582], [3.516, 3.187, 0.711], [0.942, 10.003, 1.944], [6.575, 10.849, 3.882], [2.536, 3.931, 4.979], [4.885, 6.387, 8.594], [8.572, 5.774, 6.43], [8.298, 11.975, 7.674], [5.698, 0.418, 4.906], [0.039, 10.816, 7.881], [13.452, 6.932, 10.382], [7.571, 13.624, 1.347], [2.231, 3.923, 10.849], [8.885, 2.005, 7.555], [13.111, 4.003, 1.636], [2.971, 11.947, 9.519], [1.559, 6.54, 13.129], [5.666, 6.94, 12.489], [11.055, 11.395, 2.377], [8.781, 3.082, 4.134], [4.465, 9.648, 7.211], [2.196, 12.534, 5.521], [1.348, 1.122, 7.329], [5.231, 2.117, 8.39]]}}, "run_times": ["melt and quench on a learned NEP in LAMMPS, and an anneal on PET-MAD-S 1.6, 6 runs (100 atoms): 1,113 to 1,326 s each on 4 vCPUs (AMD EPYC).", "r²SCAN+rVV10 relaxation in VASP, 6 runs (100 atoms): 490 to 1,081 s each on 16 vCPUs (AMD EPYC, Intel Xeon).", "r²SCAN response to a field in VASP, 3 runs (100 atoms): 1,694 to 3,841 s each on 16 vCPUs (AMD EPYC, Intel Xeon).", "r²SCAN+rVV10 force constants in VASP, 3 runs (100 atoms): 385 to 641 s each on 16 vCPUs (AMD EPYC, Intel Xeon).", "r²SCAN+rVV10 elastic constants in VASP, 6 runs (100 atoms): 614 to 962 s each on 16 vCPUs (AMD EPYC, Intel Xeon).", "HSE06 levels in VASP, 4 runs (100 atoms): 155 to 221 s each on 16 vCPUs (AMD EPYC, Intel Xeon).", "r²SCAN optical spectrum in VASP, 4 runs (100 atoms): 437 to 682 s each on 16 vCPUs (AMD EPYC).", "r²SCAN response to a field in VASP, with no result: 71 s on 16 vCPUs (Intel Xeon)."]}